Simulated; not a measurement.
{"material": "Ta₅As₄ on 3C-SiC(001)", "family": "contacts to silicon carbide", "design": {"semiconductor": "3C-SiC", "face": "(001)", "contact": "Ta5As4"}, "name": "Ta₅As₄ on 3C-SiC(001)", "semiconductor": "3C-SiC", "semiconductor_face": "(001)", "contact": "Ta5As4", "contact_structure": "relaxed from COD 8104117", "contact_space_group": "I4/m", "spin": "none, so any magnetic order is left out", "terminating_element": null, "segregated_element": null, "method": "Periodic cells of alternating semiconductor and contact, each with two interfaces and its own orientation of the contact, which takes the strain. The learned potential PET-MAD chose each cell's endings and arrangement. Our DFT code then relaxed all but the semiconductor's middle in r²SCAN (PAW, 480 eV). A barrier joins r²SCAN's Fermi level to the bulk's HSE06 band edges through the electrostatic potential in that middle, with spin–orbit coupling in the valence edge. It and the interface energy are means of the cell's two interfaces. The interface energy is against the bulk semiconductor and the strained contact, whose strain energy is the learned potential's, at the chemical potentials given, which are in the middle of any range that is left free, and against the pure element for any added atoms. That with no reservoir has each cell at the potentials that favour it least, of those that the two crystals allow. A relaxation has settled once its forces are under 0.12 eV/Å and the next step promises under 0.03 eV, or once they are under 0.35 eV/Å and two steps have gained under 0.03 eV.", "check_against_measurements": {"summary": "This method failed its comparison with measurements on such contacts. Against 8 published barriers of cleanly laid or reacted contacts on bare 6H-SiC, it was 0.39 eV off (root mean square), and 0.18 eV too high on average. Seven more, on oxygen-covered 3C-SiC, were 0.71 eV too low. Over all 15, the difference between two contacts was 0.51 eV off, which is worse than the 0.41 eV of predicting none, and had the right sign in only 12 of 23 pairs that differ by 0.2 eV or more. Most compounds, and interface energies, are unchecked. The calculated gaps are 0.11 to 0.14 eV under the measured ones in Hara's thesis (Kyoto University). So these values are this method's, and aren't known to be a real contact's.", "properties": {}}, "notes": ["arsenic's chemical potential is against its layers as r²SCAN relaxed them, which lie much further apart than in grey arsenic", "every interface is clean and at 0 K; the search lets the outer 3 to 4 Å of each crystal mix, which for a reactive metal can take up most or all of the contact, as that may be only 11 Å thick", "the search is short and can miss the lowest arrangement, and the barriers have no image lowering or band bending", "the k-mesh is shifted to leave out the zone's centre, so states at a band's very edge aren't sampled; a negative barrier means that the Fermi level lies in the band, and its size is rough", "VASP supplied the band edges' small steps from the k-mesh to the true extrema, and the spin–orbit shift"], "electron_barrier_eV": 0.29, "hole_barrier_eV": 1.93, "hse06_band_gap_eV": 2.22, "interface_energy_J_per_m2": 2.53, "interface_energy_with_no_reservoir_J_per_m2": 3.02, "values_are": "means over the cells", "cells_without_a_result": 0, "barrier_standard_error_eV": 0.19, "barrier_standard_error_is": "from the 0.27 eV by which such a contact's cells usually scatter", "chemical_potentials_against_the_elements_eV": {"Si": -0.36, "C": -0.36, "Ta": -0.54, "As": -0.67}, "cells": [{"contact_face": "(101)", "contact_strains_percent": [-1.0, -6.6], "area_angstrom2": 47.4, "formula": "C46As15Si50Ta16", "electron_barrier_eV": 0.35, "hole_barrier_eV": 1.87, "interface_energy_J_per_m2": 2.53, "rough_electron_barriers_at_the_semiconductors_upper_and_lower_faces_from_the_field_in_its_middle_eV": [0.44, 0.27], "k_mesh": [4, 4, 1], "largest_force_eV_per_angstrom": 0.113, "relaxation_settled": true, "thickest_mixed_layer_angstrom": 1.3, "contact_atoms": 31, "contact_atoms_over_3.6_angstrom_from_the_semiconductors": 13, "structure_from_the_learned_potential": {"lattice_angstrom": [[-6.157, -3.079, 0.0], [3.079, -6.157, 0.0], [-2.289, -1.751, 33.772]], "species": ["As", "Ta", "Ta", "C", "Ta", "Ta", "As", "As", "As", "Si", "Si", "Si", "Si", "Si", "C", "C", "C", "C", "C", "Si", "Si", "Si", "Si", "Si", "C", "C", "C", "C", "C", "Si", "Si", "Si", "Si", "Si", "C", "C", "C", "C", "C", "Si", "Si", "Si", "Si", "Si", "C", "C", "C", "C", "C", "Si", "Si", "Si", "Si", "Si", "C", "C", "C", "C", "C", "Si", "Si", "Si", "Si", "Si", "C", "C", "C", "C", "C", "Si", "Si", "Si", "Si", "Si", "C", "C", "C", "C", "C", "Si", "Si", "Si", "Si", "Si", "C", "C", "C", "C", "C", "Si", "Si", "Si", "Si", "Si", "C", "C", "C", "C", "C", "Si", "Si", "Si", "Si", "Si", "Ta", "As", "Ta", "As", "As", "As", "Ta", "Ta", "Ta", "Ta", "As", "As", "Ta", "As", "As", "Ta", "Ta", "Ta", "Ta", "As", "As", "Ta", "As"], "cartesian_positions_angstrom": [[-1.573, -5.974, -14.298], [0.629, -1.398, -14.191], [1.021, -6.105, -14.0], [-3.069, -8.886, -13.273], [-4.082, -2.142, -13.082], [-3.628, -6.958, -12.902], [-1.491, -2.092, -12.622], [-3.507, -4.511, -11.936], [0.216, -4.744, -11.903], [-1.78, -7.687, -10.487], [-1.591, -4.602, -10.405], [-1.115, -1.558, -10.33], [1.852, -4.588, -10.249], [-4.946, -4.61, -10.16], [-1.559, -6.145, -9.342], [-1.529, -3.089, -9.305], [1.572, -6.184, -9.282], [-4.66, -3.017, -9.235], [1.539, -3.088, -9.176], [-0.0, -6.169, -8.235], [-3.089, -3.047, -8.211], [-3.063, -6.13, -8.152], [-0.009, -3.116, -8.136], [-3.079, -9.22, -8.117], [0.002, -7.684, -7.111], [-3.072, -4.586, -7.096], [-0.008, -4.655, -7.089], [-0.006, -1.551, -7.071], [-3.077, -7.674, -7.063], [-4.613, -4.614, -5.989], [-1.546, -1.537, -5.99], [-1.542, -4.618, -5.99], [-1.532, -7.69, -5.989], [1.535, -4.618, -5.984], [-1.54, -3.078, -4.905], [1.538, -6.157, -4.902], [1.537, -3.076, -4.904], [-4.615, -3.075, -4.905], [-1.539, -6.154, -4.901], [0.0, -6.157, -3.81], [0.0, -3.079, -3.81], [3.079, -6.157, -3.81], [-3.079, -6.157, -3.81], [-3.079, -3.079, -3.81], [0.0, -4.618, -2.721], [0.0, -1.539, -2.721], [-3.079, -7.696, -2.721], [-3.079, -4.618, -2.721], [0.0, -7.696, -2.721], [-1.539, -1.539, -1.633], [1.539, -4.618, -1.633], [-4.618, -4.618, -1.633], [-1.539, -7.696, -1.633], [-1.539, -4.618, -1.633], [1.539, -6.157, -0.544], [-4.618, -6.157, -0.544], [-4.618, -3.079, -0.544], [-1.539, -6.157, -0.544], [-1.539, -3.079, -0.544], [0.0, -3.079, 0.544], [0.0, 0.0, 0.544], [-3.079, -6.157, 0.544], [-3.079, -3.079, 0.544], [0.0, -6.157, 0.544], [0.0, -1.539, 1.633], [-3.079, -7.696, 1.633], [-3.079, -4.618, 1.633], [-3.079, -1.539, 1.633], [0.0, -4.618, 1.633], [1.539, -4.618, 2.721], [-4.618, -4.618, 2.721], [-1.539, -7.696, 2.721], [-1.539, -4.618, 2.721], [-1.539, -1.539, 2.721], [1.539, -3.079, 3.81], [-4.618, -3.079, 3.81], [-1.539, -6.157, 3.81], [-1.539, -3.079, 3.81], [1.539, -6.157, 3.81], [3.08, -6.161, 4.9], [-3.077, -6.151, 4.89], [-3.079, -3.082, 4.889], [0.0, -6.161, 4.9], [-0.001, -3.081, 4.898], [-3.054, -7.684, 5.979], [-3.068, -1.555, 5.988], [-3.097, -4.614, 5.994], [-0.018, -4.615, 6.002], [0.002, -1.55, 6.005], [1.561, -4.611, 7.035], [-1.538, -1.577, 7.088], [-1.512, -7.694, 7.077], [-1.583, -4.633, 7.089], [-4.623, -4.594, 7.096], [1.569, -6.172, 8.058], [-4.603, -6.13, 8.171], [-1.53, -6.179, 8.195], [-1.59, -3.112, 8.234], [-4.597, -3.034, 8.212], [0.084, -5.831, 9.109], [-0.006, -3.452, 9.209], [-3.061, -6.473, 9.264], [-3.135, -9.105, 9.254], [-3.103, -3.234, 9.384], [-4.656, -5.084, 10.651], [0.335, -7.202, 10.944], [1.918, -4.777, 11.414], [-5.066, -2.902, 11.825], [-0.493, -3.502, 11.903], [-3.046, -5.654, 12.635], [-0.876, -1.18, 12.873], [-0.476, -5.821, 13.053], [-2.454, -7.801, 13.958], [1.017, -3.27, 14.042], [-2.939, -1.947, 14.25], [-5.383, -4.017, 15.007], [1.425, -5.809, 15.154], [-0.994, -4.526, 15.269], [-3.481, -6.58, 16.101], [-1.19, -2.195, 16.2], [-0.893, -6.868, 16.363], [-2.79, -8.86, 17.265], [0.588, -4.285, 17.419], [-3.304, -2.988, 17.602], [0.397, -1.969, 18.416], [1.052, -6.814, 18.351], [-1.363, -5.533, 18.671]]}, "structure_relaxed_in_r2scan": {"lattice_angstrom": [[-6.157, -3.079, 0.0], [3.079, -6.157, 0.0], [-2.371, -1.718, 33.932]], "species": ["As", "Ta", "Ta", "C", "Ta", "Ta", "As", "As", "As", "Si", "Si", "Si", "Si", "Si", "C", "C", "C", "C", "C", "Si", "Si", "Si", "Si", "Si", "C", "C", "C", "C", "C", "Si", "Si", "Si", "Si", "Si", "C", "C", "C", "C", "C", "Si", "Si", "Si", "Si", "Si", "C", "C", "C", "C", "C", "Si", "Si", "Si", "Si", "Si", "C", "C", "C", "C", "C", "Si", "Si", "Si", "Si", "Si", "C", "C", "C", "C", "C", "Si", "Si", "Si", "Si", "Si", "C", "C", "C", "C", "C", "Si", "Si", "Si", "Si", "Si", "C", "C", "C", "C", "C", "Si", "Si", "Si", "Si", "Si", "C", "C", "C", "C", "C", "Si", "Si", "Si", "Si", "Si", "Ta", "As", "Ta", "As", "As", "As", "Ta", "Ta", "Ta", "Ta", "As", "As", "Ta", "As", "As", "Ta", "Ta", "Ta", "Ta", "As", "As", "Ta", "As"], "cartesian_positions_angstrom": [[-1.541, -5.89, -14.302], [0.681, -1.345, -14.2], [1.057, -6.051, -14.065], [-3.032, -8.829, -13.255], [-4.027, -2.024, -13.059], [-3.574, -6.884, -12.953], [-1.418, -2.024, -12.635], [-3.473, -4.451, -11.917], [0.211, -4.56, -11.961], [-1.787, -7.701, -10.474], [-1.573, -4.608, -10.388], [-1.107, -1.562, -10.323], [1.839, -4.596, -10.262], [-4.923, -4.622, -10.154], [-1.568, -6.149, -9.329], [-1.525, -3.093, -9.288], [1.568, -6.184, -9.279], [-4.659, -3.026, -9.222], [1.55, -3.1, -9.166], [-0.004, -6.172, -8.236], [-3.089, -3.046, -8.206], [-3.064, -6.136, -8.143], [-0.001, -3.124, -8.135], [-3.078, -9.225, -8.118], [0.006, -7.683, -7.102], [-3.07, -4.587, -7.089], [-0.013, -4.657, -7.08], [-0.003, -1.555, -7.067], [-3.08, -7.683, -7.055], [-4.611, -4.618, -5.989], [-1.543, -1.536, -5.99], [-1.545, -4.619, -5.985], [-1.532, -7.694, -5.991], [1.531, -4.62, -5.985], [-1.54, -3.076, -4.901], [1.539, -6.157, -4.898], [1.537, -3.079, -4.899], [-4.615, -3.077, -4.902], [-1.539, -6.158, -4.898], [0.0, -6.157, -3.81], [0.0, -3.079, -3.81], [3.079, -6.157, -3.81], [-3.079, -6.157, -3.81], [-3.079, -3.079, -3.81], [0.0, -4.618, -2.721], [0.0, -1.539, -2.721], [-3.079, -7.696, -2.721], [-3.079, -4.618, -2.721], [0.0, -7.696, -2.721], [-1.539, -1.539, -1.633], [1.539, -4.618, -1.633], [-4.618, -4.618, -1.633], [-1.539, -7.696, -1.633], [-1.539, -4.618, -1.633], [1.539, -6.157, -0.544], [-4.618, -6.157, -0.544], [-4.618, -3.079, -0.544], [-1.539, -6.157, -0.544], [-1.539, -3.079, -0.544], [0.0, -3.079, 0.544], [0.0, 0.0, 0.544], [-3.079, -6.157, 0.544], [-3.079, -3.079, 0.544], [0.0, -6.157, 0.544], [0.0, -1.539, 1.633], [-3.079, -7.696, 1.633], [-3.079, -4.618, 1.633], [-3.079, -1.539, 1.633], [0.0, -4.618, 1.633], [1.539, -4.618, 2.721], [-4.618, -4.618, 2.721], [-1.539, -7.696, 2.721], [-1.539, -4.618, 2.721], [-1.539, -1.539, 2.721], [1.539, -3.079, 3.81], [-4.618, -3.079, 3.81], [-1.539, -6.157, 3.81], [-1.539, -3.079, 3.81], [1.539, -6.157, 3.81], [3.083, -6.169, 4.896], [-3.072, -6.153, 4.896], [-3.079, -3.076, 4.897], [-0.006, -6.169, 4.9], [-0.006, -3.085, 4.902], [-3.034, -7.7, 5.961], [-3.078, -1.549, 5.998], [-3.074, -4.604, 5.988], [-0.032, -4.632, 5.985], [-0.02, -1.55, 5.995], [1.564, -4.642, 6.976], [-1.555, -1.576, 7.107], [-1.517, -7.68, 7.108], [-1.571, -4.623, 7.118], [-4.624, -4.609, 7.054], [1.552, -6.163, 8.064], [-4.595, -6.19, 8.006], [-1.553, -6.147, 8.266], [-1.567, -3.109, 8.283], [-4.615, -3.046, 8.186], [0.1, -5.808, 9.178], [0.127, -3.257, 9.222], [-3.202, -6.334, 9.263], [-3.138, -9.195, 9.254], [-3.154, -3.258, 9.383], [-4.762, -4.917, 10.98], [0.294, -7.106, 11.098], [1.794, -4.684, 11.315], [-5.198, -2.638, 11.956], [-0.534, -3.431, 12.066], [-3.076, -5.661, 12.747], [-0.867, -1.103, 13.017], [-0.46, -5.735, 13.244], [-2.51, -7.734, 14.214], [0.985, -3.217, 14.2], [-2.972, -1.893, 14.413], [-5.447, -3.97, 15.188], [1.368, -5.755, 15.368], [-1.053, -4.459, 15.426], [-3.554, -6.482, 16.298], [-1.246, -2.152, 16.428], [-0.939, -6.814, 16.543], [-2.849, -8.785, 17.428], [0.52, -4.201, 17.624], [-3.36, -2.945, 17.771], [0.403, -1.885, 18.624], [1.013, -6.749, 18.536], [-1.462, -5.463, 18.814]]}}, {"contact_face": "(101)", "contact_strains_percent": [-1.0, -6.6], "area_angstrom2": 47.4, "formula": "C45As16Si50Ta18", "electron_barrier_eV": 0.23, "hole_barrier_eV": 2.0, "interface_energy_J_per_m2": 2.53, "rough_electron_barriers_at_the_semiconductors_upper_and_lower_faces_from_the_field_in_its_middle_eV": [0.32, 0.13], "k_mesh": [4, 4, 1], "largest_force_eV_per_angstrom": 0.077, "relaxation_settled": true, "thickest_mixed_layer_angstrom": 0.0, "contact_atoms": 34, "contact_atoms_over_3.6_angstrom_from_the_semiconductors": 22, "structure_from_the_learned_potential": {"lattice_angstrom": [[3.079, 6.157, 0.0], [-6.157, 3.079, 0.0], [-3.705, -1.249, 34.827]], "species": ["Ta", "Ta", "As", "As", "Ta", "As", "As", "Ta", "Si", "Si", "Si", "Si", "Si", "C", "C", "C", "C", "C", "Si", "Si", "Si", "Si", "Si", "C", "C", "C", "C", "C", "Si", "Si", "Si", "Si", "Si", "C", "C", "C", "C", "C", "Si", "Si", "Si", "Si", "Si", "C", "C", "C", "C", "C", "Si", "Si", "Si", "Si", "Si", "C", "C", "C", "C", "C", "Si", "Si", "Si", "Si", "Si", "C", "C", "C", "C", "C", "Si", "Si", "Si", "Si", "Si", "C", "C", "C", "C", "C", "Si", "Si", "Si", "Si", "Si", "C", "C", "C", "C", "C", "Si", "Si", "Si", "Si", "Si", "C", "C", "C", "C", "C", "Si", "Si", "Si", "Si", "Si", "Ta", "As", "As", "Ta", "As", "As", "Ta", "Ta", "Ta", "Ta", "As", "As", "Ta", "As", "As", "Ta", "Ta", "Ta", "Ta", "As", "As", "Ta", "As", "As", "Ta", "Ta"], "cartesian_positions_angstrom": [[-1.638, 5.098, -14.126], [1.425, 5.588, -13.926], [-3.851, 3.723, -13.659], [-3.098, 6.9, -13.088], [-0.478, 7.373, -12.687], [-0.931, 1.666, -12.626], [-0.208, 4.835, -11.866], [-5.535, 2.936, -11.779], [-4.225, 4.672, -10.406], [1.75, 4.705, -10.39], [-1.872, 1.528, -10.359], [-1.861, 4.63, -10.223], [-1.249, 7.576, -10.217], [-4.581, 6.209, -9.327], [-4.629, 3.084, -9.314], [-1.552, 3.053, -9.293], [1.515, 6.176, -9.256], [-1.542, 6.112, -9.147], [0.015, 3.078, -8.236], [0.001, 0.027, -8.191], [-3.09, 3.071, -8.169], [-3.095, 6.186, -8.13], [0.008, 6.132, -8.119], [0.01, 1.557, -7.114], [0.01, 4.586, -7.085], [-3.094, 4.617, -7.084], [-3.085, 7.73, -7.081], [-0.003, 7.698, -7.074], [-1.531, 1.548, -5.995], [-1.54, 4.61, -5.993], [-4.624, 4.62, -5.988], [-1.543, 7.703, -5.983], [1.539, 4.618, -5.98], [-4.621, 3.082, -4.901], [1.541, 3.078, -4.901], [1.539, 6.163, -4.907], [-1.538, 3.079, -4.904], [-1.54, 6.156, -4.909], [0.0, 6.157, -3.81], [-3.079, 3.079, -3.81], [-3.079, 6.157, -3.81], [0.0, 0.0, -3.81], [0.0, 3.079, -3.81], [-3.079, 1.539, -2.721], [-3.079, 4.618, -2.721], [-3.079, 7.696, -2.721], [0.0, 1.539, -2.721], [0.0, 4.618, -2.721], [1.539, 4.618, -1.633], [-1.539, 1.539, -1.633], [-1.539, 4.618, -1.633], [-1.539, 7.696, -1.633], [-4.618, 4.618, -1.633], [1.539, 6.157, -0.544], [-1.539, 3.079, -0.544], [-1.539, 6.157, -0.544], [-4.618, 3.079, -0.544], [1.539, 3.079, -0.544], [-3.079, 6.157, 0.544], [0.0, 0.0, 0.544], [0.0, 3.079, 0.544], [0.0, 6.157, 0.544], [-3.079, 3.079, 0.544], [-3.079, 7.696, 1.633], [0.0, 1.539, 1.633], [0.0, 4.618, 1.633], [-3.079, 1.539, 1.633], [-3.079, 4.618, 1.633], [-1.539, 4.618, 2.721], [-1.539, 7.696, 2.721], [-4.618, 4.618, 2.721], [1.539, 4.618, 2.721], [-1.539, 1.539, 2.721], [-1.539, 6.157, 3.81], [-4.618, 3.079, 3.81], [1.539, 3.079, 3.81], [1.539, 6.157, 3.81], [-1.539, 3.079, 3.81], [0.001, 3.072, 4.899], [0.002, 6.157, 4.886], [-3.078, 3.078, 4.893], [-3.082, 6.157, 4.896], [0.001, -0.002, 4.9], [-0.012, 4.625, 5.981], [-3.056, 1.533, 5.984], [-3.1, 4.618, 5.987], [-0.0, 1.529, 6.008], [-3.068, 7.696, 6.003], [1.521, 4.622, 7.061], [-1.565, 4.629, 7.054], [-1.492, 7.68, 7.068], [-1.533, 1.542, 7.093], [-4.623, 4.603, 7.1], [1.497, 3.073, 8.144], [-1.522, 6.137, 8.169], [-1.574, 3.107, 8.142], [-4.566, 3.054, 8.193], [1.549, 6.17, 8.209], [-3.1, 6.495, 9.102], [-3.016, 8.843, 9.19], [-0.051, 3.28, 9.248], [-0.018, 5.799, 9.308], [-3.051, 2.964, 9.301], [-1.447, 1.165, 10.693], [-3.321, 5.399, 11.099], [-2.708, 8.799, 11.668], [-3.215, 2.921, 11.914], [-0.572, 3.315, 12.022], [0.215, 6.556, 12.767], [-5.064, 4.758, 12.998], [-1.939, 5.166, 13.232], [-1.609, 7.908, 14.086], [-1.625, 2.223, 14.245], [-3.857, 6.604, 14.343], [-0.041, 0.476, 15.119], [-3.5, 3.995, 15.28], [-0.788, 4.412, 15.44], [-0.058, 7.561, 16.215], [0.778, 2.66, 16.349], [-2.292, 6.23, 16.49], [-5.032, 2.81, 17.414], [-1.942, 3.289, 17.58], [1.976, 4.561, 17.696], [-0.378, 1.536, 18.498], [-3.831, 5.047, 18.636], [-1.143, 5.501, 18.787], [-3.459, 2.437, 19.553], [0.444, 3.764, 19.675], [-2.668, 7.289, 19.877]]}, "structure_relaxed_in_r2scan": {"lattice_angstrom": [[3.079, 6.157, 0.0], [-6.157, 3.079, 0.0], [-3.719, -1.2, 34.853]], "species": ["Ta", "Ta", "As", "As", "Ta", "As", "As", "Ta", "Si", "Si", "Si", "Si", "Si", "C", "C", "C", "C", "C", "Si", "Si", "Si", "Si", "Si", "C", "C", "C", "C", "C", "Si", "Si", "Si", "Si", "Si", "C", "C", "C", "C", "C", "Si", "Si", "Si", "Si", "Si", "C", "C", "C", "C", "C", "Si", "Si", "Si", "Si", "Si", "C", "C", "C", "C", "C", "Si", "Si", "Si", "Si", "Si", "C", "C", "C", "C", "C", "Si", "Si", "Si", "Si", "Si", "C", "C", "C", "C", "C", "Si", "Si", "Si", "Si", "Si", "C", "C", "C", "C", "C", "Si", "Si", "Si", "Si", "Si", "C", "C", "C", "C", "C", "Si", "Si", "Si", "Si", "Si", "Ta", "As", "As", "Ta", "As", "As", "Ta", "Ta", "Ta", "Ta", "As", "As", "Ta", "As", "As", "Ta", "Ta", "Ta", "Ta", "As", "As", "Ta", "As", "As", "Ta", "Ta"], "cartesian_positions_angstrom": [[-1.591, 5.098, -14.179], [1.449, 5.539, -13.966], [-3.793, 3.703, -13.655], [-3.123, 6.841, -13.131], [-0.481, 7.316, -12.701], [-0.967, 1.622, -12.602], [-0.211, 4.795, -11.869], [-5.482, 2.918, -11.833], [-4.208, 4.658, -10.404], [1.752, 4.724, -10.4], [-1.883, 1.518, -10.338], [-1.834, 4.633, -10.218], [-1.249, 7.566, -10.223], [-4.574, 6.204, -9.335], [-4.626, 3.081, -9.308], [-1.55, 3.048, -9.275], [1.517, 6.175, -9.228], [-1.54, 6.118, -9.131], [0.026, 3.073, -8.24], [-0.0, 0.028, -8.188], [-3.087, 3.067, -8.164], [-3.095, 6.19, -8.133], [0.008, 6.127, -8.109], [0.015, 1.556, -7.104], [0.01, 4.58, -7.076], [-3.094, 4.617, -7.08], [-3.085, 7.728, -7.071], [-0.006, 7.697, -7.064], [-1.531, 1.549, -5.996], [-1.54, 4.609, -5.994], [-4.623, 4.619, -5.987], [-1.544, 7.704, -5.98], [1.539, 4.617, -5.98], [-4.621, 3.082, -4.895], [1.542, 3.078, -4.897], [1.539, 6.163, -4.904], [-1.539, 3.079, -4.9], [-1.54, 6.154, -4.905], [0.0, 6.157, -3.81], [-3.079, 3.079, -3.81], [-3.079, 6.157, -3.81], [0.0, 0.0, -3.81], [0.0, 3.079, -3.81], [-3.079, 1.539, -2.721], [-3.079, 4.618, -2.721], [-3.079, 7.696, -2.721], [0.0, 1.539, -2.721], [0.0, 4.618, -2.721], [1.539, 4.618, -1.633], [-1.539, 1.539, -1.633], [-1.539, 4.618, -1.633], [-1.539, 7.696, -1.633], [-4.618, 4.618, -1.633], [1.539, 6.157, -0.544], [-1.539, 3.079, -0.544], [-1.539, 6.157, -0.544], [-4.618, 3.079, -0.544], [1.539, 3.079, -0.544], [-3.079, 6.157, 0.544], [0.0, 0.0, 0.544], [0.0, 3.079, 0.544], [0.0, 6.157, 0.544], [-3.079, 3.079, 0.544], [-3.079, 7.696, 1.633], [0.0, 1.539, 1.633], [0.0, 4.618, 1.633], [-3.079, 1.539, 1.633], [-3.079, 4.618, 1.633], [-1.539, 4.618, 2.721], [-1.539, 7.696, 2.721], [-4.618, 4.618, 2.721], [1.539, 4.618, 2.721], [-1.539, 1.539, 2.721], [-1.539, 6.157, 3.81], [-4.618, 3.079, 3.81], [1.539, 3.079, 3.81], [1.539, 6.157, 3.81], [-1.539, 3.079, 3.81], [0.001, 3.072, 4.904], [0.001, 6.155, 4.888], [-3.078, 3.079, 4.896], [-3.082, 6.157, 4.899], [0.002, -0.003, 4.907], [-0.011, 4.624, 5.978], [-3.059, 1.529, 5.974], [-3.099, 4.62, 5.977], [-0.003, 1.53, 6.004], [-3.063, 7.692, 6.006], [1.52, 4.615, 7.062], [-1.566, 4.626, 7.055], [-1.482, 7.672, 7.078], [-1.542, 1.538, 7.095], [-4.622, 4.604, 7.095], [1.498, 3.068, 8.128], [-1.503, 6.126, 8.173], [-1.591, 3.104, 8.128], [-4.567, 3.059, 8.187], [1.549, 6.162, 8.202], [-3.095, 6.477, 9.096], [-3.015, 8.836, 9.186], [-0.064, 3.232, 9.246], [0.012, 5.767, 9.329], [-3.058, 3.011, 9.315], [-1.427, 1.174, 10.717], [-3.3, 5.37, 11.095], [-2.693, 8.806, 11.656], [-3.214, 2.901, 11.897], [-0.564, 3.332, 12.082], [0.208, 6.548, 12.816], [-5.07, 4.765, 13.027], [-1.95, 5.191, 13.262], [-1.585, 7.928, 14.148], [-1.623, 2.228, 14.252], [-3.874, 6.644, 14.327], [-0.048, 0.479, 15.133], [-3.498, 4.015, 15.314], [-0.776, 4.451, 15.437], [-0.032, 7.539, 16.254], [0.778, 2.699, 16.365], [-2.318, 6.26, 16.505], [-5.015, 2.821, 17.426], [-1.949, 3.294, 17.584], [1.945, 4.617, 17.696], [-0.388, 1.541, 18.504], [-3.832, 5.066, 18.622], [-1.124, 5.541, 18.803], [-3.457, 2.424, 19.58], [0.439, 3.783, 19.694], [-2.689, 7.3, 19.83]]}}], "notes_on_the_results": {"notes": ["the search could add or remove atoms at the chemical potentials given, as if from a reservoir, and the interface energy includes what that gained; had the two crystals been their only source, with pure elements left over, the same cells would give 3.02 J/m², or less if those elements reacted in turn"]}, "run_times": ["structure search with the learned potential PET-MAD, 2 runs (127 to 129 atoms): 573 to 978 s each on 16 vCPUs (AMD EPYC).", "r²SCAN relaxation in our DFT code, 2 runs (127 to 129 atoms): 171 to 401 s each on 16 vCPUs (Intel Xeon).", "r²SCAN single point in our DFT code (127 atoms): 345 s on 16 vCPUs (Intel Xeon).", "r²SCAN single point in our DFT code (129 atoms): 100 s on 16 vCPUs (Intel Xeon)."]}